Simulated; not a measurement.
{"formula": "SnSe", "space_group": "Pnma", "property": "relaxed structure and ground state", "method": {"name": "revPBE", "program": "dft", "in_general": "The crystal is relaxed with density functional theory in a plane-wave PAW code, using revPBE, a GGA functional, with spin. DFT starts from a learned potential's guess (PET-MAD or PET-OMat) where that lies near the starting structure, and from the starting structure too where the guess goes far. A few collinear magnetic orders are tried wherever a moment survives, and the relaxation keeps the starting symmetry unless such an order lowers it. All this is at 0 K, for perfectly ordered crystals, without zero-point energy, spin–orbit coupling, a Hubbard U or long-range dispersion forces."}, "values": {"volume_Å3_per_atom": 30.07, "density_g_per_cm3": 5.46, "formation_energy_eV_per_atom": -0.393, "band_gap_eV": 0.83, "least_direct_gap_eV": 1.1, "magnetic_order": "none"}, "structure": {"cell": {"a": 12.079, "b": 4.219, "c": 4.72}, "sites": [["Sn", "4c", 0.1249, 0.25, 0.127], ["Se", "4c", 0.3522, 0.25, 0.0213]], "relaxed_in": "revPBE", "starting_structure": "a calculated one from the Materials Project", "before_relaxation": {"space_group": "Pnma", "cell": {"a": 11.664, "b": 4.126, "c": 4.701}, "sites": [["Sn", "4c", 0.1188, 0.25, 0.1234], ["Se", "4c", 0.3514, 0.25, 0.0092]]}}, "notes_on_the_results": {"notes": ["Relaxed SnSe: space group Pnma, 8 atoms in the primitive cell, 30.07 Å³ per atom, 5.46 g/cm³", "Neighbours: Sn has 3 Se (1 at 2.79 and 2 at 2.83 Å) [SnSe₃ trigonal pyramid]. Se has 3 Sn (1 at 2.79 and 2 at 2.83 Å). The shortest Sn–Sn distance is 3.87 Å.", "The strongest bonds, judged by their lengths, form layers, and the shortest contact between those is Sn–Se at 3.69 Å.", "Formation energy: −0.393 eV per atom, from grey Sn (space group Fd-3m) and trigonal Se (space group P3_121).", "Magnetism: no moments survive from a start with parallel spins.", "Band gap (revPBE): 0.83 eV, indirect, from a point near k = (0, 0, 0.35) to a point near k = (0, 0.37, 0). The least direct gap is 1.10 eV, at a point near k = (0, 0, 0.35). Here k is in the reciprocal axes of the conventional cell."]}, "run_times": {"this_calculation": ["revPBE single point (8 atoms, 40 k-points, spin-polarised): 15 s on 4 vCPUs (Intel Xeon).", "revPBE relaxation, 2 runs (8 atoms): 64 s (80 k-points, 9 steps) and 70 s (168 k-points, 7 steps) on 4 vCPUs (Intel Xeon).", "revPBE single point with band energies, 4 runs (8 atoms, 100 k-points): from 7 s (bands at 7 k-points) to 69 s (bands at 122 k-points) on 4 vCPUs (Intel Xeon), summing to 1.8 min.", "Together these used 17 vCPU-minutes."]}}